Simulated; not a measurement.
{"formula": "SrPb2CdCl8", "space_group": "P2/m", "property": "spin–orbit splittings at the band edges", "method": {"name": "r²SCAN with spin–orbit coupling", "program": "dft", "known_error": "In our tests on 11 semiconductors with no atom heavier than tellurium, r²SCAN's split-off energies were typically 5% under the measured ones (in Carrier and Wei, arXiv:cond-mat/0403409), while its gaps are usually too narrow, and its spin splittings have had only one test against measurement (Sakano et al., arXiv:1205.3005)."}, "notes": ["The bands, and so the gap, were made self-consistent with spin–orbit coupling, with no atom moved.", "The crystal has an inversion, which with time reversal keeps every level twofold, so no band's spins are split.", "Coordinates of k are in the reciprocal axes of the conventional cell.", "The remaining notes are on the crystal's structure and ground state.", "Without spin–orbit coupling, the gap in r²SCAN+rVV10 of a halide of Tl or Pb is typically about 10% too narrow.", "With spin–orbit coupling a gap in r²SCAN+rVV10 is usually too narrow, so it needn't be nearer the real one than the gap without."], "structure": {"cell": {"a": 6.387, "b": 8.515, "c": 6.548, "beta": 90.05}, "sites": [["Sr", "1a", 0, 0, 0], ["Pb", "2l", 0.5, 0.2606, 0.5], ["Cd", "1b", 0, 0.5, 0], ["Cl", "2m", 0.2515, 0, 0.639], ["Cl", "2n", 0.2292, 0.5, 0.6647], ["Cl", "4o", 0.2383, 0.27, 0.1401]], "relaxed_in": "r²SCAN+rVV10", "starting_structure": "a calculated one from the Alexandria database"}, "values": {"r²SCAN_gap_without_the_coupling_eV": 3.66, "r²SCAN_gap_with_the_coupling_eV": 3.23, "valence_top_at": "zone-boundary point k = (0.5, 0, 0)", "conduction_bottom_at": "zone-boundary point k = (0.5, 0, 0)", "valence_spin_splitting_meV": 0, "valence_spin_splitting_coefficient_α_eV_Å": 0, "conduction_spin_splitting_meV": 0, "conduction_spin_splitting_coefficient_α_eV_Å": 0}, "ground_state": {"method": "r²SCAN+rVV10", "program": "dft", "energy_above_hull_meV_per_atom": 71, "magnetic_order": "none"}, "notes_on_the_results": {"notes": ["Without the coupling, neither edge is a threefold level that lies clear of the other bands, so no split-off energy is given."]}, "run_times": {"this_property": ["r²SCAN single point, 2 runs (12 atoms): 10 s (36 k-points) and 22 s (96 k-points) on 4 vCPUs (Intel Xeon).", "r²SCAN single point with band energies (12 atoms, 36 k-points, bands at 88 k-points): 17 s on 16 vCPUs (Intel Xeon).", "r²SCAN single point with band energies, 2 runs (12 atoms, 36 k-points): 16 s (bands at 20 k-points) and 26 s (bands at 38 k-points) on 4 vCPUs (Intel Xeon).", "r²SCAN+SOC single point with band energies (12 atoms, 36 k-points, with a search for the band edges over many further k-points): 8 s on 16 vCPUs (AMD EPYC).", "Together these used 12 vCPU-minutes."]}}